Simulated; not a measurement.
{"formula": "Na2Se", "space_group": "Fm-3m", "property": "the band gap in LAK, TASK, mTASK or HLE17, semilocal stand-ins for a hybrid", "method": {"name": "a meta-GGA made for gaps, starting from the crystal as relaxed in r²SCAN+rVV10", "program": "VASP 6.6.1", "settings": {"functional": "TASK"}, "run_in": "TASK", "in_general": "Each meta-GGA is self-consistent on the ground state's structure and magnetic order, without spin–orbit coupling. In our tests against measured gaps, mean errors for s–p semiconductors and wide-gap insulators were: TASK +0.1 and −0.5 eV, mTASK +0.4 and +0.5, LAK −0.2 and −2.4, HLE17 −0.3 and −1.7, and r²SCAN −0.6 and −2.5. All were low for oxides with empty d shells, and TASK averaged −0.7 in oxides and fluorides. VASP gives the levels, and our own scripts find the band edges. Any check in GPAW calls Libxc through a wrapper of our own for LAK and HLE17, and makes some of its PAW files afresh.", "caveats": ["Where Na or a heavier alkali is a main cation, and any other metal is Bi or of groups 1 and 2, TASK can make a gap far too wide."]}, "notes": ["Where Na or a heavier alkali is a main cation, and any other metal is Bi or of groups 1 and 2, TASK can make a gap far too wide. TASK gives CsK₂Sb 2.9 eV, for a measured 1.2 (as quoted by Aryal et al., 2025). In our 19 such crystals to which r²SCAN gives under 3.5 eV, TASK lay 1.1 eV over HSE06 on average, though HSE06 may itself be too low."], "values": {"band_gap_in_TASK_in_eV": 4.66, "excess_of_the_least_direct_gap_over_the_band_gap_in_TASK_in_eV": 0}, "structure": {"cell": {"a": 6.751}, "sites": [["Na", "8c", 0.25, 0.25, 0.25], ["Se", "4a", 0, 0, 0]], "relaxed_in": "r²SCAN+rVV10", "starting_structure": "a measured one from the Crystallography Open Database"}, "notes_on_the_results": {"notes": ["Band gap in TASK, by VASP, on the structure that r²SCAN+rVV10 gave: 4.66 eV, direct, at Γ.", "Band gap in r²SCAN+rVV10 itself, by our DFT code in the ground state: 2.63 eV, direct, at Γ."]}, "run_times": {"this_calculation": ["VASP, TASK ground state and band-edge search (3 atoms, 5×5×5 k-mesh): 45 s on 16 vCPUs (AMD EPYC)."]}}